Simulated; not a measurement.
{"formula": "W5Mo4", "space_group": "I4/mmm", "property": "relaxed structure and formation energy", "method": {"name": "r²SCAN", "program": "dft", "known_error": "On alloys and other crystals with few anions or none in our tests, it missed measured formation enthalpies by 0.05 eV per atom and volumes by 1.5% on average. Its competing phases and elements may have used any of our builds. Put on one zero, their energies agreed within 0.13 meV per atom in nine of ten, but about one magnetic run in fifty ended in another state."}, "notes": ["A learned potential took the relaxation's first steps, and DFT finished it. No distortion of lower symmetry was looked for, except any that an order of spins or orbitals brings, so the crystal may be unstable against one.", "The values with spin–orbit coupling rest on a further run, with no atom moved. All the others leave it out.", "The hull is built from a list of measured and predicted phases of these elements, in the same method. Most of those were relaxed by a learned potential and then loosely by DFT, which in a few left the potential's cell as it was.", "In our tests the cohesive energies of 22 transition metals missed by 0.4 eV per atom on average, and a compound carries its elements' errors in proportion.", "The states at the Fermi level are averaged over about 0.1 eV.", "A label such as W1 counts that element's sites, in the structure's order.", "The formation energy is relative to bcc W and bcc Mo.", "Our list of phases has no other structure of this formula, so none was compared."], "structure": {"cell": {"a": 9.486, "c": 3.16}, "sites": [["W", "2a", 0, 0, 0], ["W", "8h", 0.3333, 0.3333, 0], ["Mo", "8i", 0.3335, 0, 0]], "relaxed_in": "r²SCAN", "before_relaxation": {"source": "a calculated one from the Alexandria database", "space_group": "I4/mmm", "cell": {"a": 9.522, "c": 3.179}, "sites": [["W", "2a", 0, 0, 0], ["W", "8h", 0.3333, 0.3333, 0], ["Mo", "8i", 0.3335, 0, 0]]}}, "values": {"formation_energy_eV_per_atom": 0.006, "energy_above_hull_meV_per_atom": 12, "cohesive_energy_eV_per_atom": 6.92, "band_gap_eV": 0.0, "states_at_fermi_level_per_eV_per_atom": 0.42, "unenhanced_sommerfeld_coefficient_mJ_per_K2_per_mol_of_atoms": 0.99, "density_g_per_cm3": 15.22, "volume_Å3_per_atom": 15.79, "magnetic_order": "none", "formation_energy_with_spin_orbit_eV_per_atom": 0.013, "band_gap_with_spin_orbit_eV": 0.0, "states_at_fermi_level_with_spin_orbit_per_eV_per_atom": 0.41, "dimensions_of_bonding": 3, "is_polar": false, "nearest_neighbours_Å": {"Mo–Mo": 2.74, "W–W": 2.74}, "neighbours": {"W1": "10 W (8 at 2.74 and 2 at 3.16 Å) and 4 Mo at 3.16 Å", "W2": "8 W (4 at 2.74 and 4 at 3.16 Å) and 6 Mo (4 at 2.74 and 2 at 3.16 Å)", "Mo": "7 Mo (4 at 2.74 and 3 at 3.16 Å) and 7 W (4 at 2.74 and 3 at 3.16 Å)"}, "lowest_mixture_of_other_formulas": [{"formula": "WMo", "space_group": "Pm-3m", "share_of_atoms": 0.852, "formation_energy_eV_per_atom": -0.008, "structure_is_from": "OQMD"}, {"formula": "W7Mo", "space_group": "R-3m", "share_of_atoms": 0.148, "formation_energy_eV_per_atom": -0.003, "structure_is_from": "Alexandria"}], "energy_above_that_mixture_meV_per_atom": 12}, "notes_on_the_results": {"notes": ["The relaxed crystal is itself among the listed phases, one from Alexandria.", "No lower state came from starting with parallel or opposed spins."]}, "run_times": {"relaxation_and_ground_state": ["The learned potential PET-MAD, first guess at the structure, which DFT may not use (9 atoms): 13 s on 4 vCPUs (AMD EPYC).", "r²SCAN single point, 12 runs: from 6 s (9 atoms, 81 k-points, spin-polarised) to 2.1 min (18 atoms, 160 k-points, spin-polarised, light settings) on 4 vCPUs, summing to 5.8 min.", "r²SCAN relaxation (9 atoms, 375 k-points, 5 steps): 23 s on 4 vCPUs (Intel Xeon Platinum 8488C).", "r²SCAN single point with band energies (9 atoms, 375 k-points, bands at 159 k-points): 30 s on 4 vCPUs (Intel Xeon).", "r²SCAN single point with density of states (9 atoms, 135 k-points, 1,080-point k-mesh for the density of states): 9 s on 4 vCPUs (AMD EPYC 9R45).", "r²SCAN+SOC single point with density of states (9 atoms, 135 k-points, 1,080-point k-mesh for the density of states): 36 s on 4 vCPUs (Intel Xeon 6975P-C).", "Together these used 30 vCPU-minutes."]}}